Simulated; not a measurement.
{"formula": "Cr2O3", "space_group": "R-3c", "property": "the electronic and static permittivities, Born charges and optical vibrations at Γ", "method": {"name": "the dielectric response, starting from the crystal as relaxed in revPBE", "program": "our DFT code", "run_in": "revPBE", "as_run": ["Our DFT code calculated the response to a field and the vibrations at Γ by perturbation theory in revPBE, for the relaxed crystal, in its magnetic order."], "by_quantity": ["birefringence: revPBE, of the electrons alone, at long wavelengths; in size", "refractive index: revPBE, of the electrons alone, at long wavelengths"], "in_general": "Perturbation theory gives the electronic permittivity and, except in most magnets, the Born charges. Where it can't take the ground state's functional, another stands in. Harmonic vibrations give the ions' part. Against measurements, r²SCAN's electronic permittivity was typically 5% off (HSE06's 2%), at worst 31% high or 66% low, and the top frequency 3%. Across 120 crystals, r²SCAN's static permittivity was typically 4% off below 20, and 21% above. Our DFT code gives the electrons' response and force constants. A repeat uses VASP. Our own scripts take slopes where runs give only forces or Berry phases, impose symmetry and sum rules, find the modes, and apply Gonze and Lee's formulas."}, "notes": ["Our DFT code calculated the response to a field and the vibrations at Γ by perturbation theory in revPBE, for the relaxed crystal, in its magnetic order."], "values": {"electronic_permittivity": 9.37, "static_permittivity": 15.1, "refractive_index": 3.062, "birefringence": 0.119, "lowest_optical_vibration_at_Γ_in_cm⁻¹": 237, "highest_vibration_at_Γ_without_the_longitudinal_shift_in_cm⁻¹": 599, "highest_vibration_at_Γ_with_the_longitudinal_shift_in_cm⁻¹": 629}, "structure": {"cell": {"a": 4.983, "c": 13.867}, "sites": [["Cr", "12c", 0, 0, 0.1543], ["O", "18e", 0.3098, 0, 0.25]], "relaxed_in": "revPBE", "starting_structure": "a measured one from the Crystallography Open Database"}, "notes_on_the_results": {"notes": ["Electronic permittivity ε∞, with the ions held: 9.13 in the plane of a and b and 9.86 along c, with a mean of 9.37. Well below the gap and above the vibrations, the mean gives a refractive index of 3.062, and the birefringence is 0.119, with the higher index for a field along c.", "Born charges in e, as means over directions: Cr +3.07, O −2.05 (principal values −2.88, −2.38 and −0.88).", "Static permittivity, with the ions free and the cell held: 14.1 in the plane of a and b and 17.1 along c, with a mean of 15.1. Of the 5.71 that the ions add to the mean, 2.59 comes from the vibration at 477 cm⁻¹ (kinetic energy 79% O and 21% Cr), 1.70 from that at 473 cm⁻¹ (86% O and 14% Cr) and 0.71 from that at 376 cm⁻¹ (82% O and 18% Cr). The polar vibrations' mean frequency, weighted by what each adds and taken over inverse squares, is 465 cm⁻¹.", "Optical vibrations at Γ, without the longitudinal shift, run from 237 to 599 cm⁻¹, and number 27. The lowest one's kinetic energy is 98% Cr, and the highest one's 100% O. With the field that a long polar wave brings, the highest frequency in any direction is 629 cm⁻¹, and that vibration's kinetic energy is 74% O and 26% Cr."]}, "run_times": {"this_calculation": ["Our DFT code, revPBE DFPT Γ-point phonons, permittivity and Born charges with their ground state (10 atoms, 196 k-points, 256-point k-mesh for the field's response in a reduced basis, spin-polarised): 7.4 min on 16 vCPUs (Intel Xeon)."]}}